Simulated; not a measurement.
{"formula": "K2TlGaI4", "space_group": "P2/m", "property": "relaxed structure and formation energy", "method": {"name": "r²SCAN+rVV10", "program": "our DFT code"}, "notes": ["A learned potential took the relaxation's first steps, and DFT finished it. No distortion of lower symmetry was looked for, except any that an order of spins or orbitals brings, so the crystal may be unstable against one.", "The values with spin–orbit coupling rest on a further run, with no atom moved. All the others leave it out. In our tests on six compounds, our DFT code and VASP differed by 0.01 eV per atom on average in the coupling's effect on the formation energy.", "The hull is built from a list of measured and predicted phases of these elements, in the same method. Most of those were relaxed by a learned potential and then loosely by DFT, which in a few left the potential's cell as it was.", "Without spin–orbit coupling, which lowers free atoms of Tl, Pb, Bi and Po, the cohesive energy is too high.", "A label such as K1 counts that element's sites, in the structure's order.", "The formation energy is relative to bcc K, hcp Tl, α-Ga and solid I₂.", "Our list of phases has no other structure of this formula, so none was compared.", "Without spin–orbit coupling, the gap in r²SCAN+rVV10 of a halide of Tl or Pb is typically about 10% too narrow.", "With spin–orbit coupling a gap in r²SCAN+rVV10 is usually too narrow, so it needn't be nearer the real one than the gap without."], "structure": {"cell": {"a": 8.463, "b": 4.861, "c": 8.442, "beta": 109.31}, "sites": [["K", "1a", 0, 0, 0], ["K", "1f", 0, 0.5, 0.5], ["Tl", "1e", 0.5, 0.5, 0], ["Ga", "1g", 0.5, 0, 0.5], ["I", "2m", 0.2546, 0, 0.7422], ["I", "2n", 0.261, 0.5, 0.2625]], "relaxed_in": "r²SCAN+rVV10", "before_relaxation": {"source": "a calculated one from the Alexandria database", "space_group": "P2/m", "cell": {"a": 8.621, "b": 4.974, "c": 8.631, "beta": 109.4}, "sites": [["K", "1a", 0, 0, 0], ["K", "1f", 0, 0.5, 0.5], ["Tl", "1e", 0.5, 0.5, 0], ["Ga", "1g", 0.5, 0, 0.5], ["I", "2m", 0.256, 0, 0.7413], ["I", "2n", 0.263, 0.5, 0.2646]]}}, "values": {"formation_energy_eV_per_atom": -1.073, "energy_above_hull_meV_per_atom": 68, "cohesive_energy_eV_per_atom": 2.7, "band_gap_eV": 3.15, "gap_is_direct": true, "least_direct_gap_eV": 3.15, "density_g_per_cm3": 4.36, "volume_Å3_per_atom": 40.97, "magnetic_order": "none", "formation_energy_with_spin_orbit_eV_per_atom": -1.041, "band_gap_with_spin_orbit_eV": 2.94, "least_direct_gap_with_spin_orbit_eV": 2.94, "dimensions_of_bonding": 3, "is_polar": false, "nearest_neighbours_Å": {"Ga–I": 3.36, "K–I": 3.44, "Tl–I": 3.46}, "neighbours": {"K1": "6 I at 3.53 Å [KI₆ octahedron]", "K2": "6 I at 3.44 Å [KI₆ octahedron]", "Tl": "6 I at 3.46 Å [TlI₆ octahedron]", "Ga": "6 I (2 at 3.36 and 4 at 3.37 Å) [GaI₆ octahedron]", "I1": "1 Ga at 3.36 Å, 3 K (2 at 3.44 and 1 at 3.53 Å) and 2 Tl at 3.46 Å", "I2": "2 Ga at 3.37 Å, 3 K (1 at 3.44 and 2 at 3.53 Å) and 1 Tl at 3.46 Å"}, "lowest_mixture_of_other_formulas": [{"formula": "KI", "space_group": "Fm-3m", "share_of_atoms": 0.375, "formation_energy_eV_per_atom": -1.693, "structure_is_from": "the Materials Project"}, {"formula": "KGaI3", "space_group": "P2_1/c", "share_of_atoms": 0.312, "formation_energy_eV_per_atom": -1.038, "structure_is_from": "OQMD"}, {"formula": "TlI", "space_group": "Cmcm", "share_of_atoms": 0.25, "formation_energy_eV_per_atom": -0.724, "structure_is_from": "the Materials Project"}, {"formula": "Ga", "share_of_atoms": 0.062}], "energy_above_that_mixture_meV_per_atom": 68}, "notes_on_the_results": {"notes": ["Through its 6 I, Tl shares edges with 2 Tl and 4 Ga. Through its 6 I, Ga shares edges with 4 Tl and 2 Ga. That count leaves out K.", "No moments survive from a start with parallel spins.", "The band gap is direct, at the zone-boundary point k = (0.5, 0, 0). Here k is in the reciprocal axes of the conventional cell."], "on_the_method": {"known_error": "On compounds with a large volume per atom in our tests, it missed measured formation enthalpies by 0.06 eV per atom and volumes by 1.7% on average. Its competing phases and elements may have used any of our builds. Put on one zero, their energies agreed within 0.13 meV per atom in nine of ten, but about one magnetic run in fifty ended in another state."}}, "run_times": {"relaxation_and_ground_state": ["The learned potential PET-MAD, first guess at the structure, which DFT may not use (8 atoms): 9 s on 4 vCPUs (AMD EPYC).", "Our DFT code, r²SCAN+rVV10 single point, 2 runs (8 atoms): 10 s (16 k-points) and 19 s (32 k-points, spin-polarised) on 4 vCPUs (Intel Xeon).", "Our DFT code, r²SCAN+rVV10 relaxation, 2 runs (8 atoms): 6 s (32 k-points, 5 steps) and 8 s (120 k-points, 3 steps) on 16 vCPUs (Intel Xeon).", "Our DFT code, r²SCAN+rVV10 single point with band energies, 2 runs (8 atoms, 32 k-points): 11 s (bands at 70 k-points) and 11 s (bands at 61 k-points) on 16 vCPUs (Intel Xeon).", "Our DFT code, r²SCAN+rVV10 single point with band energies, 2 runs (8 atoms, 32 k-points, bands at 15 k-points): 13 to 14 s each on 4 vCPUs (Intel Xeon).", "Our DFT code, r²SCAN+rVV10+SOC single point with band energies, 2 runs (8 atoms, 16 k-points): 7 s (with a search for the band edges over many further k-points) and 9 s (bands at 13 k-points) on 16 vCPUs (Intel Xeon).", "Together these used 18 vCPU-minutes."]}}